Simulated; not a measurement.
{"formula": "C14H12Br2O2", "space_group": "C2/c", "property": "effective masses", "method": {"name": "r²SCAN+rVV10 without spin–orbit coupling or phonons, as the bare bands' conductivity masses, averaged over each edge's carriers at 300 K", "program": "The DFT code and BoltzTraP2 26.3.1"}, "notes": ["A carrier's mass is the harmonic mean over directions.", "The distance to the next band is the least at one k-point, among the states within 0.1 eV of the edge.", "Coordinates of k are in the reciprocal axes of the conventional cell.", "The remaining notes are on the crystal's structure and ground state.", "In a crystal of molecules, the gap in r²SCAN+rVV10 was typically 35 to 45% narrower than by G₀W₀ in our tests."], "caution": "Some of these results are doubtful; see the notes after them.", "structure": {"cell": {"a": 27.329, "b": 5.689, "c": 8.55, "beta": 103.44}, "sites": [["C", "8f", 0.0256, 0.0029, 0.2327], ["C", "8f", 0.0743, 0.233, 0.0939], ["C", "8f", 0.0783, 0.434, 0.0037], ["C", "8f", 0.1149, 0.0786, 0.1392], ["C", "8f", 0.1233, 0.4814, 0.9615], ["C", "8f", 0.1593, 0.1327, 0.0933], ["C", "8f", 0.1646, 0.3317, 0.0058], ["H", "8f", 0.031, 0.1624, 0.673], ["H", "8f", 0.046, 0.4512, 0.4676], ["H", "8f", 0.0548, 0.0173, 0.3442], ["H", "8f", 0.1129, 0.0793, 0.7077], ["H", "8f", 0.1268, 0.3617, 0.3931], ["H", "8f", 0.1996, 0.3705, 0.9729], ["O", "8f", 0.0291, 0.198, 0.131], ["Br", "8f", 0.2141, 0.0795, 0.6539]], "relaxed_in": "r²SCAN+rVV10", "starting_structure": "a measured one from the Crystallography Open Database"}, "values": {"electron_mass_mₑ": 5.8, "electron_masses_by_direction_mₑ": {"at 5° from c": 3.3, "at 5° from the normal to the bc plane": 8.4, "along b": 10}, "electron_density_of_states_mass_mₑ": 6.7, "effective_density_of_conduction_states_at_300_K_per_cm3": 4.3e+20, "conduction_bottom_at": "near k = (1, 0.27, 0)", "distance_to_the_next_conduction_band_eV": 0.01, "hole_mass_mₑ": 8.7, "hole_masses_by_direction_mₑ": {"at 6° from a": 5.0, "along b": 11, "at 6° from the normal to the ab plane": 20}, "hole_density_of_states_mass_mₑ": 13, "effective_density_of_valence_states_at_300_K_per_cm3": 1.2e+21, "valence_top_at": "near k = (0.63, 0.37, −0.4)", "distance_to_the_next_valence_band_eV": 0.0}, "ground_state": {"method": "r²SCAN+rVV10", "program": "dft", "energy_above_hull_meV_per_atom": 233, "magnetic_order": "none"}, "notes_on_the_results": {"notes": ["HSE06 puts the valence top at zone-boundary point k = (0.5, 0.5, −0.5), so the holes' masses may differ from these.", "The remaining notes are on the crystal's structure and ground state.", "Its volume ends 7% smaller than in the measured structure from which it began. The calculation leaves out thermal and zero-point expansion."], "on_the_method": {"known_error": "We have no test on crystals of molecules or on bands as narrow as its electrons' and holes', whose masses depend strongly on the functional, and whose real carriers often hop as small polarons."}}, "run_times": {"this_property": ["r²SCAN+rVV10 single point with band energies, 6 runs (60 atoms, 15 k-points): from 4 s (bands at 2 k-points) to 3.2 min (bands at 320 k-points) on 16 vCPUs, summing to 4.7 min.", "BoltzTraP2, band interpolation and Boltzmann transport (60 atoms, 10 bands, 388 irreducible k-points): 4 s on 4 vCPUs (AMD EPYC).", "Together these used 76 vCPU-minutes."]}}